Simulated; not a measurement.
{"formula": "Sc3HfCu4", "space_group": "R-3m", "property": "electric field gradients and quadrupole couplings", "method": {"name": "r²SCAN", "program": "dft", "known_error": "In our tests on 74 crystals, 83 quadrupole couplings of various elements lay typically 10% from the measured ones, and within 25% four times in five, though small ones can be far off."}, "notes": ["The gradients are for atoms at rest. Vzz is the tensor's principal value of largest size. A coupling is the size of eQVzz/h, for the isotope's tabulated quadrupole moment Q (Stone, IAEA, INDC(NDS)-0833, 2021). A site's number counts its element's sites in the structure's order.", "Spin–orbit coupling is left out, which can move the gradients at and beside Hf. In our tests it moved some heavy elements' by next to nothing, and Bi's in Bi₂Se₃ by over half."], "caution": "Some of these results are doubtful; see the notes after them.", "values": {"sites": {"Sc1": {"Vzz_1e21_V_per_m2": 0.28, "asymmetry": 0.0, "isotope": "45Sc", "quadrupole_coupling_size_MHz": 1.46, "highest_NQR_line_MHz": 0.314}, "Sc2": {"Vzz_1e21_V_per_m2": -0.04, "asymmetry": 0.0, "isotope": "45Sc", "quadrupole_coupling_size_MHz": 0.233, "highest_NQR_line_MHz": 0.05}, "Hf": {"Vzz_1e21_V_per_m2": -0.81, "asymmetry": 0.0, "isotope": "177Hf", "quadrupole_coupling_size_MHz": 65.7, "highest_NQR_line_MHz": 14.1}, "Cu1": {"Vzz_1e21_V_per_m2": 0.04}, "Cu2": {"Vzz_1e21_V_per_m2": 0.06, "asymmetry": 0.0, "Vzz_axis": "along c (along its bonds to Hf and Sc)", "isotope": "63Cu", "quadrupole_coupling_size_MHz": 0.326, "highest_NQR_line_MHz": 0.163}}}, "structure": {"cell": {"a": 4.573, "c": 22.382}, "sites": [["Sc", "3a", 0, 0, 0], ["Sc", "6c", 0, 0, 0.2519], ["Hf", "3b", 0, 0, 0.5], ["Cu", "6c", 0, 0, 0.128], ["Cu", "6c", 0, 0, 0.3776]], "relaxed_in": "r²SCAN", "starting_structure": "a calculated one from the Alexandria database"}, "ground_state": {"method": "r²SCAN", "program": "dft", "energy_above_hull_meV_per_atom": 26, "magnetic_order": "none"}, "notes_on_the_results": {"notes": ["At Cu1, a coarser mesh of k-points changes the gradient by 42%.", "At Cu2, a coarser mesh of k-points changes the gradient by 22%.", "By Löwdin's projections, Cu1's d orbitals hold 9.66 electrons, and dxy + dx²−y² − (dxz + dyz)/2 − dz² is −0.01, with z along the axis of Vzz; Cu2's d orbitals hold 9.67 electrons, and dxy + dx²−y² − (dxz + dyz)/2 − dz² is +0.01, with z along the axis of Vzz. These counts move charge from anions to cations, so they compare only between sites with like neighbours, and to about 0.03 electron. A positive imbalance makes Vzz more positive, but uneven p orbitals, which aren't counted, often outweigh it.", "At Sc1, Sc2 and Hf, a coarser mesh of k-points may change the gradient by up to a quarter, or by 0.04 × 10²¹ V/m² where it is small.", "At Cu1 the asymmetry comes out as 0.00, with Vzz along c (towards a neighbouring Sc), and 63Cu's coupling and highest NQR line as 0.196 and 0.098 MHz. Only Vzz is given as a value, and it shows only that the gradient is near zero, since in a metal so small a one may be mostly the k-mesh's noise."]}, "run_times": {"this_property": ["r²SCAN single point with electric field gradients (8 atoms, 2,916 k-points): 20 s on 16 vCPUs (AMD EPYC).", "r²SCAN single point with electric field gradients (8 atoms, 1,372 k-points): 38 s on 4 vCPUs (AMD EPYC).", "r²SCAN single point (8 atoms, 864 k-points): 39 s on 4 vCPUs (AMD EPYC).", "Together these used 10 vCPU-minutes."]}}